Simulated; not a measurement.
{"formula": "Ta3Ga7", "space_group": "C2/m", "property": "orbital make-up of the electronic states", "method": {"name": "r²SCAN, with Löwdin's projections of the states", "program": "our DFT code", "known_error": "In our tests on 61 crystals, our DFT code and VASP agreed within 0.05 eV on a centre and 1 point on a share nine times in ten, but another choice of orbitals often changes a share by 10 to 60% of itself, and typically moves a centre by 0.1 eV, or by 0.3 for an early metal's d and 0.7 for a metal's p."}, "notes": ["Our DFT code projects the states on free atoms' orbitals, made orthogonal by Löwdin's method, and our own script averages over energy, so counts and shares are approximate.", "A shell's centre is the mean energy of the middle 80% of its filled states, over all its element's atoms, and its marks are the means around their 10% and 90% points. Its count includes its share of the bonds, so a formally empty shell has one too.", "Energies are from the Fermi level, and states are counted down to −17 eV. A shell may have gaps between its marks, so its centre is a mean and needn't be a level. Weight in a distant band can pull a mark far out, and the centre too.", "Densities of states are of both spins, and are converged to about 5%, except beside narrow peaks and in dips. Those at the Fermi level are averaged over about 0.1 eV, so beside a steep edge they take in its tail.", "The rest of the states lies in shells that aren't named, such as most elements' outer s, or in no orbital, as between the atoms. Most metals' empty p shells aren't projected on, so their neighbours' counts and shares take in part of that weight.", "These states are calculated without spin–orbit coupling, which would split Ta 5d."], "structure": {"cell": {"a": 14.435, "b": 3.791, "c": 5.817, "beta": 96.85}, "sites": [["Ta", "2a", 0, 0, 0], ["Ta", "4i", 0.1899, 0, 0.6149], ["Ga", "2c", 0, 0, 0.5], ["Ga", "4i", 0.205, 0, 0.1048], ["Ga", "4i", 0.392, 0, 0.7016], ["Ga", "4i", 0.4083, 0, 0.2053]], "relaxed_in": "r²SCAN", "starting_structure": "a calculated one from the Alexandria database"}, "values": {"filled_shells": {"Ta 5d": {"electrons_per_atom": 4.3, "centre_eV": -2.91, "lower_mark_eV": -6.8, "upper_mark_eV": -0.6}, "Ga 4s": {"electrons_per_atom": 1.0, "centre_eV": -7.4, "lower_mark_eV": -11.2, "upper_mark_eV": -2.9}, "Ga 4p": {"electrons_per_atom": 2.1, "centre_eV": -4.72, "lower_mark_eV": -9.7, "upper_mark_eV": -1.5}}, "states_at_the_fermi_level_per_eV_per_atom": 0.31, "mean_states_per_eV_per_atom_in_ranges_from_the_fermi_level": {"−1.5 to 0 eV": 0.32, "−0.3 to 0 eV": 0.32, "0 to 0.3 eV": 0.37, "0 to 1.5 eV": 0.53}, "shares_at_the_fermi_level_percent": {"Ta 5d": 64, "Ga 4p": 22, "Ga 4s": 8, "the rest": 6}, "states_at_the_fermi_level_per_eV_per_atom_of_its_element": {"Ta 5d": 0.67, "Ga 4s": 0.037, "Ga 4p": 0.097}}, "ground_state": {"method": "r²SCAN", "program": "our DFT code", "energy_above_hull_meV_per_atom": 112, "magnetic_order": "none"}, "notes_on_the_results": {"notes": ["Within 1.5 eV of the Fermi level the density of states, per eV and atom and averaged over about 0.1 eV, is highest (0.74) at the upper end of that range. Within 1.5 eV of the Fermi level it is lowest (0.28) at the lower end of that range."]}, "run_times": {"this_property": ["Our DFT code, r²SCAN single point with density of states (10 atoms, 600 k-points, 3,888-point k-mesh for the density of states): 2.2 min on 16 vCPUs (Intel Xeon)."]}}